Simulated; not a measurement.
{"material": "amorphous SiO₂/largely crystalline HfO₂ with an oxide layer of 75% Ti and 25% Pr", "family": "dipole layers between amorphous silica and largely crystalline hafnia", "design": {"dopant": "Ti", "codopant": "Pr", "share": 25}, "added_cations_1e14_per_cm2": {"Pr": 1.81, "Ti": 5.44}, "method": "Learned potentials made this structure. NEP89 quenched the two films, and PET-MAD relaxed them, and then, with every mass set to 25 u, melted the middle of the stack at 5000 K, held it at 3200 K for 4.5 ps, cooled it to 1400 K in 9 ps and then to 100 K, and relaxed it. r²SCAN in our DFT code at 500 eV (PAW, Γ point, dipole correction) then relaxed it for up to 12 steps, towards 0.12 eV/Å. Atoms tagged 0 stayed where the potentials put them, and those tagged 2 moved as one body. The undoped stacks' and crystalline oxides' values were calculated beforehand in our DFT code, with the same PAW files. A threshold shift is the vacuum step of a blank, which is the same stack with a layer of HfO₂, less this stack's. The learned potential is poor for open 4f shells, so it melted La in place of Pr, and only the DFT relaxation tells the two apart. There Pr is trivalent, with its 4f electrons held in the core, so their levels are left out of the gap.", "check_against_measurements": "This method missed its check: for six elements, differences between mean shifts were 0.32 V off, where 0.25 was allowed and predicting no change gives 0.44. That supports a large change's direction, and not its size. The other quantities are unchecked. No measured shift was compared for Pr. Measured with Ti alone, in other stacks: about +0.25 V for 1 nm of its oxide (Maeng et al., Applied Physics Letters 96, 082905, 2010).", "limits": "There is no silicon channel, gate metal or fixed charge, and the layer was put at the interface by hand. The potentials have no explicit long-range electrostatics. PET-MAD's energies favour large dipoles more than r²SCAN's do, so it probably exaggerates differences between layers. The slab's free faces can set its gap. The melt's height is fixed by an assumed volume for each oxide, which the added thickness mostly repeats.", "note": "This is one small glass. Its step scatters from glass to glass by 0.6 to 1.2 V, depending on the layer, so only the mean of many is a prediction. A state's shares are as our DFT code divides it among the atoms, and another division would give other shares.", "caution": "Some of these results are doubtful; see the notes after them.", "zero_of_the_shifts": "The blank only adds HfO₂ to HfO₂, which should shift nothing, yet its vacuum step lies 0.26 ± 0.05 V from that of the stack with no layer, for an unknown cause. So the zero of these shifts is unsure by about that much, and those from the blank were mostly more negative than the measured ones. This layer's mean shift is negative from the blank and positive from the stack with no layer, so the calculation doesn't show which way it moves a threshold.", "threshold_shift_of_all_cells_V": {"mean": -0.144, "standard_error": 0.068, "cells": 127, "mean_from_the_stack_with_no_layer": 0.122}, "r2SCAN": {"vacuum_step_hafnia_less_silica_eV": -1.712, "slab_gap_eV": 3.059, "highest_filled_state_shares": {"Si": 0.0, "O": 0.95, "Hf": 0.04, "Ti": 0.01, "Pr": 0.0}, "lowest_empty_state_shares": {"Si": 0.0, "O": 0.17, "Hf": 0.03, "Ti": 0.8, "Pr": 0.0}, "threshold_shift_V": 0.107, "largest_force_left_eV_per_angstrom": 0.076, "dopants": {"Pr": {"effective_coordination_number": 4.53, "oxygen_bond_angstrom": 2.386, "share_of_its_oxygens_on_Si": 0.33, "share_of_its_oxygens_on_Hf": 0.44}, "Ti": {"effective_coordination_number": 4.89, "oxygen_bond_angstrom": 1.928, "share_of_its_oxygens_on_Si": 0.04, "share_of_its_oxygens_on_Hf": 0.89}}, "Si_O_Si_bridges": 45, "oxygens_on_one_Si": 6, "O_O_bonds": 0}, "structure_from_the_learned_potentials": {"cell_angstrom": [10.5, 10.5, 29.0], "elements": "Si Si O O Si O O Si O Si Si Si O O O O Si Si O O O O Si O O O O O Si O Si O O O O O Si O Si O Si O O O O O O O O O Si O Si Si Si Si O Si O O O O O Si Si O O O O O O Si O Hf O Hf O O O O O O O O O Hf O Hf Hf O O O O O O Hf Hf O Hf Hf O O O O O O Hf Hf O Hf Hf Hf O O Hf O Hf O O Hf O Hf O O Hf Hf O Hf O O O O O O Hf O O O O Hf O Hf O O O O Ti Ti Ti O O O O Ti O Pr O O O O Ti O O Pr O Ti O", "tags": "01100001000110100010110101011010010101101011100000010111000111101101010122212111112121121221121211112112222111212221222222221211222111221122111111111111111111111111111", "positions_angstrom": [[4.136, 7.156, 6.32], [7.347, 9.97, 11.907], [6.417, 0.768, 11.606], [8.192, 3.64, 8.638], [0.783, 10.255, 5.972], [3.46, 0.611, 9.004], [5.888, 6.121, 8.538], [1.603, 9.135, 11.948], [10.328, 5.417, 7.916], [1.398, 2.364, 6.465], [1.23, 7.497, 5.891], [5.761, 7.308, 11.853], [9.26, 9.553, 15.172], [1.045, 3.868, 6.041], [2.876, 2.576, 10.441], [9.166, 0.664, 8.837], [3.33, 0.616, 7.396], [4.938, 7.411, 8.935], [2.926, 5.243, 15.028], [4.761, 0.127, 6.857], [6.207, 2.871, 13.262], [9.318, 7.336, 12.009], [5.347, 4.935, 7.516], [2.666, 10.35, 11.534], [4.253, 4.158, 8.425], [3.45, 8.888, 14.376], [7.31, 9.97, 7.073], [1.235, 6.391, 9.9], [9.423, 8.338, 10.71], [4.71, 5.647, 6.2], [8.754, 3.664, 10.153], [0.608, 2.029, 7.846], [0.932, 1.259, 5.336], [1.024, 0.759, 10.0], [3.703, 7.352, 7.878], [3.327, 5.154, 10.755], [5.804, 9.42, 7.141], [5.295, 3.199, 10.744], [9.909, 10.272, 13.872], [8.168, 1.87, 6.691], [10.438, 1.583, 9.217], [9.794, 10.191, 6.568], [7.803, 2.884, 11.175], [6.332, 8.773, 12.492], [2.329, 7.676, 11.866], [0.265, 6.257, 5.447], [1.03, 7.616, 7.52], [5.348, 8.243, 6.073], [2.071, 10.156, 6.99], [5.714, 8.797, 8.645], [7.937, 3.423, 7.064], [10.141, 2.859, 10.126], [8.584, 0.428, 7.315], [2.575, 0.97, 10.31], [3.933, 3.794, 10.06], [2.067, 6.12, 11.271], [6.418, 3.913, 6.888], [10.377, 4.962, 6.354], [2.784, 7.264, 5.463], [4.815, 7.472, 10.546], [8.416, 1.666, 15.735], [6.99, 6.312, 11.569], [9.068, 5.091, 10.804], [0.256, 6.779, 8.685], [6.362, 2.428, 11.719], [8.085, 9.263, 10.641], [2.973, 2.084, 6.767], [9.491, 7.595, 9.271], [0.846, 8.879, 5.12], [1.282, 5.394, 12.469], [8.918, 4.305, 6.11], [8.489, 5.922, 12.074], [3.462, 0.36, 23.815], [10.082, 7.358, 22.352], [5.948, 2.108, 22.052], [8.773, 5.529, 19.721], [5.946, 5.607, 22.059], [4.508, 7.332, 20.262], [7.433, 3.908, 20.228], [6.087, 0.64, 17.005], [4.502, 0.271, 20.231], [1.13, 7.577, 16.157], [0.697, 9.106, 22.06], [9.325, 7.372, 20.266], [0.695, 5.609, 22.065], [0.906, 3.952, 18.21], [4.968, 6.691, 13.093], [2.169, 2.109, 23.444], [5.018, 7.791, 14.714], [8.711, 3.857, 23.82], [8.672, 2.113, 21.856], [2.097, 3.895, 19.876], [9.956, 3.834, 19.968], [3.424, 2.115, 21.86], [7.294, 0.487, 19.87], [10.082, 3.858, 22.349], [3.262, 2.168, 19.763], [0.237, 3.641, 16.073], [2.317, 9.394, 15.895], [8.719, 2.121, 19.482], [5.947, 9.107, 22.056], [5.808, 5.975, 15.792], [0.868, 0.323, 16.53], [3.423, 9.106, 21.863], [3.46, 3.857, 23.818], [8.669, 5.607, 21.864], [2.168, 5.607, 23.448], [3.332, 8.998, 19.712], [2.74, 2.609, 17.737], [8.748, 9.275, 19.673], [2.168, 9.106, 23.447], [7.83, 10.172, 16.443], [8.711, 0.36, 23.81], [8.709, 7.358, 23.822], [7.417, 9.106, 23.444], [10.331, 5.783, 18.242], [10.085, 0.358, 22.343], [6.27, 3.856, 23.87], [3.419, 5.607, 21.862], [7.419, 2.109, 23.44], [3.459, 7.357, 23.817], [4.835, 0.358, 22.346], [6.272, 0.36, 23.87], [1.019, 3.856, 23.876], [3.347, 5.645, 19.713], [7.417, 5.606, 23.447], [2.249, 9.121, 17.918], [6.168, 4.007, 18.754], [1.022, 0.359, 23.87], [1.019, 7.36, 23.88], [6.269, 7.358, 23.872], [7.666, 2.944, 17.948], [9.002, 0.221, 17.975], [10.418, 8.786, 18.512], [4.831, 3.857, 22.344], [8.671, 9.104, 21.862], [4.976, 3.56, 16.313], [2.039, 7.278, 19.639], [0.697, 2.11, 22.056], [4.832, 7.356, 22.346], [2.053, 0.495, 19.565], [5.96, 7.385, 17.571], [0.802, 9.433, 13.409], [2.347, 5.474, 17.736], [0.003, 1.256, 14.231], [8.627, 10.366, 12.849], [0.626, 0.098, 18.381], [3.972, 5.378, 16.382], [5.852, 0.165, 18.807], [0.328, 9.089, 10.937], [5.029, 2.021, 18.648], [0.009, 2.089, 18.183], [7.281, 5.896, 18.409], [1.024, 7.312, 17.977], [4.037, 7.42, 16.501], [7.092, 3.847, 14.976], [8.619, 5.246, 13.542], [7.363, 8.821, 18.239], [6.514, 8.558, 15.862], [9.951, 0.382, 20.206], [4.251, 1.927, 16.854], [4.903, 9.05, 18.428], [4.829, 5.604, 18.276], [0.701, 5.639, 14.552], [3.52, 0.559, 16.016], [10.206, 1.858, 15.965], [4.619, 3.916, 20.218]]}, "structure_after_r2SCAN": {"cell_angstrom": [10.5, 10.5, 29.0], "elements": "Si Si O O Si O O Si O Si Si Si O O O O Si Si O O O O Si O O O O O Si O Si O O O O O Si O Si O Si O O O O O O O O O Si O Si Si Si Si O Si O O O O O Si Si O O O O O O Si O Hf O Hf O O O O O O O O O Hf O Hf Hf O O O O O O Hf Hf O Hf Hf O O O O O O Hf Hf O Hf Hf Hf O O Hf O Hf O O Hf O Hf O O Hf Hf O Hf O O O O O O Hf O O O O Hf O Hf O O O O Ti Ti Ti O O O O Ti O Pr O O O O Ti O O Pr O Ti O", "tags": "01100001000110100010110101011010010101101011100000010111000111101101010122212111112121121221121211112112222111212221222222221211222111221122111111111111111111111111111", "positions_angstrom": [[4.136, 7.156, 6.32], [7.292, 10.031, 11.754], [6.347, 0.81, 11.473], [8.192, 3.64, 8.638], [0.783, 10.255, 5.972], [3.46, 0.611, 9.004], [5.888, 6.121, 8.538], [1.612, 9.182, 11.966], [10.328, 5.417, 7.916], [1.398, 2.364, 6.465], [1.23, 7.497, 5.891], [5.71, 7.35, 11.772], [9.126, 9.881, 14.996], [1.045, 3.868, 6.041], [2.876, 2.589, 10.431], [9.166, 0.664, 8.837], [3.33, 0.616, 7.396], [4.938, 7.411, 8.935], [2.713, 5.615, 14.728], [4.761, 0.127, 6.857], [6.117, 2.836, 13.245], [9.279, 7.381, 11.988], [5.347, 4.935, 7.516], [2.68, 10.347, 11.487], [4.253, 4.158, 8.425], [3.337, 9.271, 13.944], [7.31, 9.97, 7.073], [1.289, 6.454, 9.852], [9.417, 8.383, 10.68], [4.71, 5.647, 6.2], [8.74, 3.668, 10.153], [0.608, 2.029, 7.846], [0.932, 1.259, 5.336], [1.021, 0.775, 9.998], [3.703, 7.352, 7.878], [3.316, 5.172, 10.76], [5.804, 9.42, 7.141], [5.29, 3.26, 10.722], [9.83, 10.506, 13.686], [8.168, 1.87, 6.691], [10.431, 1.596, 9.216], [9.794, 10.191, 6.568], [7.778, 2.928, 11.196], [6.273, 8.84, 12.39], [2.211, 7.656, 11.953], [0.265, 6.257, 5.447], [1.03, 7.616, 7.52], [5.348, 8.243, 6.073], [2.071, 10.156, 6.99], [5.714, 8.797, 8.645], [7.937, 3.423, 7.064], [10.122, 2.86, 10.14], [8.584, 0.428, 7.315], [2.571, 0.988, 10.294], [3.917, 3.818, 10.052], [2.028, 6.112, 11.246], [6.418, 3.913, 6.888], [10.377, 4.962, 6.354], [2.784, 7.264, 5.463], [4.716, 7.51, 10.518], [8.323, 2.03, 15.364], [6.937, 6.375, 11.457], [9.028, 5.127, 10.752], [0.256, 6.779, 8.685], [6.321, 2.464, 11.702], [8.041, 9.248, 10.548], [2.973, 2.084, 6.767], [9.502, 7.607, 9.267], [0.846, 8.879, 5.12], [1.125, 5.335, 12.294], [8.918, 4.305, 6.11], [8.423, 5.982, 11.98], [3.204, 0.828, 23.406], [9.824, 7.825, 21.942], [5.69, 2.576, 21.642], [8.534, 5.99, 19.31], [5.688, 6.075, 21.65], [4.285, 7.816, 19.833], [7.203, 4.304, 19.764], [5.895, 1.149, 16.61], [4.276, 0.734, 19.835], [0.925, 7.956, 15.783], [0.439, 9.574, 21.65], [9.09, 7.828, 19.865], [0.436, 6.076, 21.656], [0.662, 4.394, 17.834], [4.894, 6.797, 13.01], [1.911, 2.576, 23.034], [4.918, 8.206, 14.384], [8.453, 4.324, 23.411], [8.413, 2.581, 21.447], [1.856, 4.331, 19.48], [9.72, 4.279, 19.555], [3.166, 2.583, 21.45], [7.061, 1.012, 19.478], [9.824, 4.326, 21.939], [3.039, 2.619, 19.349], [0.081, 4.045, 15.696], [2.18, 9.713, 15.473], [8.476, 2.583, 19.042], [5.689, 9.575, 21.647], [5.604, 6.498, 15.593], [0.715, 0.729, 16.163], [3.165, 9.574, 21.454], [3.202, 4.325, 23.409], [8.411, 6.075, 21.454], [1.91, 6.074, 23.039], [3.068, 9.476, 19.306], [2.54, 3.04, 17.338], [8.517, 9.744, 19.3], [1.91, 9.574, 23.038], [7.623, 10.613, 16.108], [8.453, 0.828, 23.401], [8.451, 7.826, 23.412], [7.159, 9.574, 23.035], [10.06, 6.217, 17.834], [9.827, 0.826, 21.934], [6.011, 4.324, 23.46], [3.161, 6.075, 21.452], [7.161, 2.576, 23.031], [3.201, 7.825, 23.407], [4.577, 0.826, 21.936], [6.014, 0.828, 23.46], [0.761, 4.324, 23.466], [3.074, 6.106, 19.334], [7.159, 6.074, 23.037], [1.962, 9.519, 17.537], [5.898, 4.487, 18.324], [0.764, 0.827, 23.46], [0.761, 7.828, 23.47], [6.011, 7.826, 23.463], [7.459, 3.509, 17.43], [8.769, 0.686, 17.63], [10.135, 9.229, 18.104], [4.573, 4.325, 21.935], [8.413, 9.572, 21.452], [4.816, 4.05, 16.052], [1.786, 7.733, 19.275], [0.439, 2.577, 21.647], [4.574, 7.823, 21.936], [1.836, 0.922, 19.168], [5.679, 7.872, 17.281], [0.772, 9.634, 13.404], [2.085, 5.938, 17.377], [-0.103, 1.524, 13.87], [8.586, 10.486, 12.634], [0.407, 0.513, 17.987], [3.761, 5.845, 16.046], [5.628, 0.618, 18.423], [0.302, 9.138, 10.979], [4.806, 2.465, 18.253], [-0.2, 2.517, 17.768], [6.997, 6.41, 18.105], [0.786, 7.755, 17.598], [3.771, 7.936, 16.106], [7.006, 4.042, 14.89], [8.511, 5.365, 13.474], [7.039, 9.367, 17.956], [6.334, 9.03, 15.567], [9.72, 0.854, 19.814], [4.057, 2.344, 16.45], [4.59, 9.576, 17.983], [4.554, 6.086, 17.93], [0.462, 5.971, 14.275], [3.319, 0.944, 15.664], [10.121, 2.241, 15.564], [4.377, 4.369, 19.806]]}, "notes_on_the_results": {"known_limit": "Where our DFT code holds a lanthanide's 4f shell in the core, it uses pslibrary's PAW files with an added f projector. That projector was set by agreement with VASP, so a repeat in VASP isn't wholly independent. "}, "run_times": ["melt and quench of 2 cells with the learned potential PET-MAD, 64 runs (167 atoms): 2,218 to 6,392 s each on 4 vCPUs (AMD EPYC, Intel Xeon).", "r²SCAN relaxation in our DFT code, 128 runs (167 atoms): 130 to 1,013 s each on 16 vCPUs (AMD EPYC, Intel Xeon).", "HSE06 single point in our DFT code, 4 runs (167 atoms): 500 to 757 s each on 16 vCPUs (AMD EPYC)."]}